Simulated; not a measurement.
{"formula": "MgIrAl2", "space_group": "Cmcm", "property": "orbital make-up of the electronic states", "method": {"name": "r²SCAN, with Löwdin's projections of the states", "program": "our DFT code", "known_error": "In our tests on 61 crystals, our DFT code and VASP agreed within 0.05 eV on a centre and 1 point on a share nine times in ten, but another choice of orbitals often changes a share by 10 to 60% of itself, and typically moves a centre by 0.1 eV, or by 0.3 for an early metal's d and 0.7 for a metal's p."}, "notes": ["Our DFT code projects the states on free atoms' orbitals, made orthogonal by Löwdin's method, and our own script averages over energy, so counts and shares are approximate.", "A shell's centre is the mean energy of the middle 80% of its filled states, over all its element's atoms, and its marks are the means around their 10% and 90% points. Its count includes its share of the bonds, so a formally empty shell has one too.", "Energies are from the Fermi level, and states are counted down to −12 eV, or −17 for Al 3p. A shell may have gaps between its marks, so its centre is a mean and needn't be a level. Weight in a distant band can pull a mark far out, and the centre too.", "Densities of states are of both spins, and are converged to about 5%, except beside narrow peaks and in dips. Those at the Fermi level are averaged over about 0.1 eV, so beside a steep edge they take in its tail.", "The rest of the states lies in shells that aren't named, such as most elements' outer s, or in no orbital, as between the atoms. Most metals' empty p shells aren't projected on, so their neighbours' counts and shares take in part of that weight.", "These states are calculated without spin–orbit coupling, which would split Ir 5d."], "structure": {"cell": {"a": 3.958, "b": 9.354, "c": 7.329}, "sites": [["Mg", "4c", 0, 0.0591, 0.25], ["Ir", "4c", 0, 0.7736, 0.25], ["Al", "8f", 0, 0.3485, 0.057]], "relaxed_in": "r²SCAN", "starting_structure": "a calculated one from the Alexandria database"}, "values": {"filled_shells": {"Ir 5d": {"electrons_per_atom": 8.4, "centre_eV": -3.09, "lower_mark_eV": -4.9, "upper_mark_eV": -1.5}, "Al 3p": {"electrons_per_atom": 2.4, "centre_eV": -3.61, "lower_mark_eV": -7.2, "upper_mark_eV": -0.5}}, "states_at_the_fermi_level_per_eV_per_atom": 0.36, "mean_states_per_eV_per_atom_in_ranges_from_the_fermi_level": {"−1.5 to 0 eV": 0.4, "−0.3 to 0 eV": 0.38, "0 to 0.3 eV": 0.35, "0 to 1.5 eV": 0.32}, "shares_at_the_fermi_level_percent": {"Al 3p": 56, "Ir 5d": 24, "the rest": 21}, "states_at_the_fermi_level_per_eV_per_atom_of_its_element": {"Ir 5d": 0.34, "Al 3p": 0.41}}, "ground_state": {"method": "r²SCAN", "program": "our DFT code", "energy_above_hull_meV_per_atom": 58, "magnetic_order": "none"}, "notes_on_the_results": {"notes": ["Within 1.5 eV of the Fermi level the density of states, per eV and atom and averaged over about 0.1 eV, is highest (0.50) at −0.45 eV. Within 1.5 eV of the Fermi level it is lowest (0.26) at the upper end of that range."]}, "run_times": {"this_property": ["Our DFT code, r²SCAN single point with density of states (8 atoms, 500 k-points, 2,916-point k-mesh for the density of states): 16 s on 16 vCPUs (AMD EPYC)."]}}